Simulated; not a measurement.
{"formula": "CaY2ZrO6", "space_group": "R3", "property": "point defect", "of": {"defect": "F on O's site", "site": ["O", "9b", 0.0586, 0.6748, 0.2741]}, "method": {"name": "r²SCAN supercell at one k-point, searched from several starting structures in PBEsol, relaxed in VASP, given its energies by single points in our DFT code, corrected for its size, and set against HSE06's band edges", "program": "VASP 6.6.1 for the supercells' structures, with our DFT code for their energies, our DFT code for the band edges and the permittivity, and pydefect 0.10.1 for the correction", "known_error": "Twenty donors' levels were 0.15 eV from measured ones on average, but the seven deeper than 0.1 eV were 0.4 off and the worst 1.4; formation energies were 0.5 eV off for Schottky and Frenkel pairs, nearly all in halides, and a like calculation of neutral oxygen vacancies was 0.8 eV off. All those tests but the oxygen vacancies' had VASP's energies for the supercells, and not our DFT code's. The cells weren't relaxed again in our DFT code, which would usually change the energies only slightly. A capture's relaxation and emission peak are more sensitive to that."}, "notes": ["The remaining notes are on the crystal's structure and ground state.", "The gap in r²SCAN is typically 20 to 30% too narrow, by our tests."], "caution": "Some of these results are doubtful; see the notes after them.", "structure": {"cell": {"a": 5.707, "c": 14.949}, "sites": [["Ca", "3a", 0, 0, 0], ["Y", "3a", 0, 0, 0.2188], ["Y", "3a", 0, 0, 0.7207], ["Zr", "3a", 0, 0, 0.5086], ["O", "9b", 0.01, 0.3697, 0.7807], ["O", "9b", 0.0586, 0.6748, 0.2741]], "relaxed_in": "r²SCAN", "starting_structure": "a calculated one from the Alexandria database"}, "values": {"host_band_gap_eV": 6.23, "stable_charges": [1, 0], "further_charges_may_be_stable": true, "transition_levels": [{"charges": "+1/0", "above_valence_band_eV": 5.22, "below_conduction_band_eV": 1.01, "kind": "electron localised at the defect"}], "formation_energy_with_fermi_level_at_valence_band_top_eV": {"+1": -3.95, "0": 1.26}, "formation_energy_with_fermi_level_in_mid_gap_eV": -0.84, "growth_for_these_energies": {"favours_the_defect": "most", "chemical_potentials_from_elements_at_0_K_eV": {"F": -5.92, "O": -5.63}, "in_equilibrium_with": ["the phases into which the crystal would decompose, in its place", "solid CaZrO₃ from the Materials Project", "solid CaF₂ from the Materials Project", "solid ZrO (structure by analogy)"]}, "unpaired_electrons": {"+1": 0, "0": 1}, "capture_of_a_carrier": {"charge_before": 0, "captures": "hole", "zero_phonon_line_eV": 5.22, "relaxation_energy_eV": 1.07, "mean_phonon_energy_meV": 67, "huang_rhys_factor": 16.1, "classical_barrier_to_nonradiative_capture_eV": 4.01, "emission_peak_if_radiative_eV": 4.15, "emission_width_at_300_K_eV": 0.68}}, "ground_state": {"method": "r²SCAN", "program": "our DFT code", "energy_above_hull_meV_per_atom": 43, "magnetic_order": "none"}, "notes_on_the_results": {"notes": ["Charges from +1 to −3 were calculated, in a supercell of 60 atoms whose images lie 10.0 Å apart. There, at one mean-value k-point, away from Γ, VASP relaxed 21 defect structures with PBEsol, and then, with r²SCAN, the best at each charge that the defect held. A relaxation stops, often at its first step in the second functional, once it is predicted to gain under 4 meV more in the first or 8 meV in the second, and that gain is counted. One that runs out of steps may have up to 50 meV left. The size correction (after Kumagai and Oba) uses a static permittivity of 14.8 to 15.3 by axis. Of two sites it is on the one that is lowest at a charge of +1, by 0.25 eV in PBEsol. Its other charges were started only there, and on another site its levels may differ.", "Aligned by the mean electrostatic potential, HSE06's valence-band top lies 0.75 eV below r²SCAN's, and its conduction-band bottom 0.30 eV above r²SCAN's, whose gap is 5.17 eV with the supercell's settings. Unless it is said below, a deep level stays put while those edges move, so its depth changes by that edge's shift.", "The formation energies and levels are from single points in our DFT code with r²SCAN, at the same k-point, on the structures that VASP relaxed: the perfect cell's and the defect's at charges of +1, 0, −1, −2 and −3, and also as the trapped electron distorts it. The elements' energies are our DFT code's too, as the chemical potentials are. The structures, the spins, the orbitals that decide which states count and the relaxation that follows a capture are VASP's. So are r²SCAN's own gap and band edges above, and the energy by which the perfect crystal traps a carrier, which therefore compares only roughly with the energies here.", "At the level (+1/0) the electron is localised on a single Zr (one with 1 F and 5 O neighbours). Its energy is taken from the orbital that it fills, in the distorted cell with that orbital empty, since r²SCAN would spread it out, and moves with the conduction-band bottom from r²SCAN to HSE06.", "At a charge of +1, it has 2 Y at 2.29 to 2.47 Å, 1 Ca at 2.32 Å, 1 Zr at 2.40 Å and 2 O at 2.75 to 2.79 Å, where O had 1 Zr at 2.17 Å, 2 Y at 2.20 to 2.32 Å, 1 Ca at 2.29 Å and 2 O at 2.76 Å. At a charge of −2, with one unpaired electron and 63% of the atoms' spin on two Zr, it has 1 Ca at 2.27 Å, 2 Y at 2.35 to 2.40 Å, 1 Zr at 2.39 Å and 2 O at 2.48 to 2.51 Å, where O had 1 Zr at 2.17 Å, 2 Y at 2.20 to 2.32 Å and 1 Ca at 2.29 Å (of which 1 Y is now 3.69 Å away), and lies 1.5 Å off the site. At a charge of −3, it has 1 Ca at 2.27 Å, 2 Y at 2.37 Å, 1 Zr at 2.39 Å and 2 O at 2.48 to 2.52 Å, where O had 1 Zr at 2.17 Å, 2 Y at 2.20 to 2.32 Å and 1 Ca at 2.29 Å (of which 1 Y is now 3.57 Å away), and lies 1.5 Å off the site. At a charge of 0 the defect has the localised electron. 70% of its orbital is on one Zr. The Zr's 5 bonds to O, of 1.99 to 2.15 Å, lengthen by between 0.00 and 0.14 Å, and its bond to F, of 2.40 Å, lengthens by 0.04 Å.", "These energies put the crystal 43 meV per atom above its competing phases of other formulas, so it is taken as level with them, which narrows the chemical potentials' range or fixes them.", "At a charge of 0 the defect can capture a hole from the valence-band top, which frees 5.22 eV. The atoms then move, by 1.6 amu^½ Å in mass-weighted distance, and give 1.07 eV to phonons, so the emission peaks at 4.15 eV. Of that relaxation, 0.36 eV is the correction for the cell's size, mostly for the ions' polarisation beyond it. The motion and its forces are only those within the cell. By the forces that set off that motion, the phonons' mean energy is 67 meV, and so the Huang–Rhys factor is 16. That makes the band 0.63 eV wide at half its height in the cold, and 0.68 eV at 300 K. The two states' parabolas cross 4.0 eV up, which is the classical barrier to capture without light. Any error in HSE06's gap passes into these energies. Stiff modes rule the phonons' mean energy, so the Huang–Rhys factor is a lower bound. The hole is taken from its band's edge, though by this method it first traps itself in this crystal, by 0.76 eV, which would lower the zero-phonon line by as much. In our tests in GaN, this method's emission peaks were 0.15 to 0.9 eV too low.", "At a charge of −2, but for the move of the conduction-band bottom to HSE06's, electrons are bound hardly more deeply than in the perfect crystal, if at all, and may lie on the host. So that charge isn't counted. By this method an electron also traps itself in the perfect crystal, by 0.60 eV, so no more than the rest of its depth binds it to the defect. Whether a charge more negative than 0 is stable isn't known, since that turns on an energy that this method can't give.", "These numbers aren't settled, and are only for information. With the Fermi level at the valence-band top, the formation energy came out at 7.24 eV at a charge of −1, 13.12 eV at −2 and 19.32 eV at −3. Counted from the valence-band top, the runs put the level (0/−2) at 5.93 eV and the level (−2/−3) at 6.20 eV.", "F₂ and O₂ are taken as no richer than at 1000 K and 1 bar, and all else is at 0 K. With the Fermi level less than 3.95 eV above the valence-band top its energy is below zero, so it would form until it had pushed the Fermi level back.", "Only the nearest neighbours are listed, so longer bonds may be left out. HSE06 often makes so wide a gap too narrow, by a few tenths of an eV or, in the widest, by over 2 eV, so levels may lie further from one edge or both than is given, and one just inside the true gap may be missed. The edges' error also passes into the formation energies of charged states, and of those with a shallow or localised carrier."]}, "run_times": {"this_property": ["Our DFT code, r²SCAN single point (10 atoms, 4×4×4 k-mesh): 6 s on 4 vCPUs (AMD EPYC).", "Our DFT code, HSE06 single point with band energies (10 atoms, 50 k-points, bands at 6 k-points): 74 s on 16 vCPUs (AMD EPYC).", "Our DFT code, r²SCAN single point with band energies (10 atoms, 5×5×5 k-mesh, bands at 4 k-points): 5 s on 4 vCPUs (AMD EPYC).", "Our DFT code, r²SCAN DFPT Γ-point phonons, permittivity and Born charges with their ground state (10 atoms, 4×4×4 k-mesh, further k-points of its own for the field's response): 19 s on 16 vCPUs (AMD EPYC).", "pydefect, finite-size charge corrections, 30 runs: 2 to 5 s each on 4 vCPUs (AMD EPYC), summing to 70 s.", "Our DFT code, r²SCAN single point, 7 runs (60 atoms, 1 k-point): from 11 s (charged cell) to 24 s (spin-polarised) on 4 vCPUs (Intel Xeon), summing to 1.9 min.", "Our DFT code, r²SCAN single point with band energies (10 atoms, 5×5×5 k-mesh, bands at 16 k-points): 35 s on 4 vCPUs (Intel Xeon).", "Its runs, timed or not, include those on the perfect crystal, and any on an element, but not those behind its hull of competing phases."]}}